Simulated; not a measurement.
{"formula": "Sr6Ca3Ir", "space_group": "Cmcm", "property": "electric field gradients and quadrupole couplings", "method": {"name": "r²SCAN", "program": "dft", "known_error": "These runs use's own PAW data, which differ from the ground state's."}, "notes": ["The gradients are for atoms at rest. Vzz is the tensor's principal value of largest size. A coupling is the size of eQVzz/h, for the isotope's tabulated quadrupole moment Q (Stone, IAEA, INDC(NDS)-0833, 2021). A site's number counts its element's sites in the structure's order.", "Spin–orbit coupling is left out, which can move the gradients at and beside Ir. In our tests it moved some heavy elements' by next to nothing, and Bi's in Bi₂Se₃ by over half."], "caution": "Some of these results are doubtful; see the notes after them.", "structure": {"cell": {"a": 17.895, "b": 17.588, "c": 5.937}, "sites": [["Sr", "4c", 0, 0.0864, 0.25], ["Sr", "4c", 0, 0.7539, 0.25], ["Sr", "8g", 0.162, 0.2486, 0.25], ["Sr", "8g", 0.1644, 0.5816, 0.25], ["Ca", "4c", 0, 0.4096, 0.25], ["Ca", "8g", 0.1706, 0.922, 0.25], ["Ir", "4c", 0, 0.2535, 0.25]], "relaxed_in": "r²SCAN", "starting_structure": "a calculated one from the Alexandria database"}, "values": {"sites": {"Sr1": {"Vzz_1e21_V_per_m2": -3.61, "asymmetry": 0.25, "isotope": "87Sr", "quadrupole_coupling_size_MHz": 26.7, "highest_NQR_line_MHz": 4.42}, "Sr2": {"Vzz_1e21_V_per_m2": -8.73, "asymmetry": 0.01, "isotope": "87Sr", "quadrupole_coupling_size_MHz": 64.4, "highest_NQR_line_MHz": 10.7}, "Sr3": {"Vzz_1e21_V_per_m2": -4.06, "asymmetry": 0.23, "isotope": "87Sr", "quadrupole_coupling_size_MHz": 29.9, "highest_NQR_line_MHz": 4.97}, "Sr4": {"Vzz_1e21_V_per_m2": 0.92, "asymmetry": 0.2, "isotope": "87Sr", "quadrupole_coupling_size_MHz": 6.79, "highest_NQR_line_MHz": 1.13}, "Ca1": {"Vzz_1e21_V_per_m2": -2.5, "asymmetry": 0.1, "isotope": "43Ca", "quadrupole_coupling_size_MHz": 2.47, "highest_NQR_line_MHz": 0.528}, "Ca2": {"Vzz_1e21_V_per_m2": null}, "Ir": {"Vzz_1e21_V_per_m2": -3.8, "asymmetry": 0.26, "Vzz_axis": "along c (towards a neighbouring Sr)", "isotope": "191Ir", "quadrupole_coupling_size_MHz": 75.0, "highest_NQR_line_MHz": 37.9}}}, "ground_state": {"method": "r²SCAN", "program": "dft", "energy_above_hull_meV_per_atom": null, "magnetic_order": null}, "notes_on_the_results": {"notes": ["In 10²¹ V/m², Vzz comes out as +0.17 (asymmetry 0.66) at Ca2. That isn't given as a value, since it changes much with the k-points.", "By Löwdin's projections in the DFT code, Ir's d orbitals hold 8.38 electrons, and dxy + dx²−y² − (dxz + dyz)/2 − dz² is −0.02, with z along the axis of Vzz. These counts move charge from anions to cations, so they compare only between sites with like neighbours, and to about 0.03 electron. A positive imbalance makes Vzz more positive, but uneven p orbitals, which aren't counted, often outweigh it.", "The gradient at Ir is less sure than the known error says.", "At Sr1, Sr2, Sr3, Sr4 and Ca1, a coarser mesh of k-points may change the gradient by up to a quarter, or by 0.04 × 10²¹ V/m² where it is small.", "The remaining notes are on the crystal's structure and ground state.", "We don't give the energy above the hull, which is in doubt."]}, "run_times": {"this_property": ["r²SCAN single point with electric field gradients (20 atoms, 216 k-points): 5.2 min on 4 vCPUs (Intel Xeon).", "r²SCAN single point with electric field gradients on a coarser k-mesh as a check (20 atoms, 96 k-points): 5.7 min on 4 vCPUs (Intel Xeon).", "r²SCAN single point (20 atoms, 96 k-points): 34 s on 16 vCPUs (Intel Xeon).", "Together these used 53 vCPU-minutes."]}}